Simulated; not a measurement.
{"title": "A matched pair for the selective deposition of Mo: MoCp₂H₂, with no inhibitor, on TiSi₂(001) and on SiO₂", "precursor": "MoCp₂H₂ [bis(cyclopentadienyl)dihydridomolybdenum]", "co-reactant": "H₂ [hydrogen]", "series": ["Selective deposition: MoCp₂H₂ [bis(cyclopentadienyl)dihydridomolybdenum], with no inhibitor, on two surfaces. The first is each member in turn, and the second is amorphous SiO₂ with 4.1 OH per nm²", "Selective deposition: each precursor, with no inhibitor, on two surfaces. The first is bare C54-TiSi₂(001), and the second is amorphous SiO₂ with 4.1 OH per nm²"], "method": "Plane-wave PAW DFT, on periodic slabs. Learned potentials quenched any glass and proposed the poses and paths, and r²SCAN+rVV10 refined the lowest, so it gives the structures, bond lengths and charges. The other functionals' energies are single points on those structures, with hybrids only where the slab has a gap. A lower pose or path may exist, and only a few sorts of first reaction were searched.", "known_errors": "Such calculations failed our test of whether they predict a measured selectivity. A kinetic rule, which we fixed beforehand, turned their energies into a call of growth on one surface, on the other, or with no selectivity. It was right for 22 of 50 published cases (44%), where always saying “no selectivity” is right for 25. Of the 25 selective cases it got 6 and had 3 backwards, and it called 9 of the other 25 selective. Where all the functionals agreed it was right for 19 of 38. On 24 further cases it got 11, as does that same guess. This tests the slabs, the energies and that rule together, and says nothing of any one energy's accuracy. The simpler comparisons of rates that are given here weren't tested themselves, and neither they nor the methods' agreement should be read as a forecast of whether or where a film grows. Each surface is one small, ideal patch, which is taken to stay as it is. A rate is that of the most reactive site that was found, however scarce, so a face with few such sites can seem as reactive as one with many. Steps, grain boundaries, dirt, later reactions, the precursor's decomposition in the gas and the growth of nuclei are left out, so a ratio of first steps' rates isn't a film's selectivity. This method's transition states missed our check against measurements: r²SCAN+rVV10 put 18 of 19, mostly of small molecules on silicon and metals, lower against the gas than experiments do, and was off by 0.38 eV on average (76% of their mean size, or 3.7 decades in a rate at 250 °C), and rev-vdW-DF2 by 0.30 eV (59%). A second check judged r²SCAN+rVV10's mean errors by pass marks that we fixed beforehand. Its measurements are mostly of small molecules, and its desorptions mostly of weakly bound ones, near 200 K. The 55 free-energy barriers to desorption from metals were 22% off, mostly too high, which passes, but is no better than guessing one value for all (rev-vdW-DF2 was 30% off, mostly too low, and misses). Without Au and Ag r²SCAN+rVV10's error is 32%, which would miss. The 31 on bare oxides and graphite were 18% off, which passes (rev-vdW-DF2 was 29% off, and misses). The 20 prefactors of desorption were 1.5 decades off, mostly too high, which only just passes, but is no better than guessing one value for all. The 16 free-energy barriers to a first reaction on metals were 26% off, mostly too low, which misses (rev-vdW-DF2 was 26% off, mostly too low, and misses). The 14 free-energy barriers to a layer's decomposition on metals were 51% off, mostly too high, which misses, and is no better than guessing one value for all (rev-vdW-DF2 was 50% off, and misses). The worst was four times too high, in a perfect layer that left its fragments no free site, and 3 more layers gave no value. The 10 chances that a precursor reacts at a collision were 4.2 decades off, too high in 8, which misses, and is no better than guessing one value for all (rev-vdW-DF2 was 4.0 decades off, too high in 8, and misses). About half of those references are our estimates from the dose that saturates a face, whereas the calculation is for its best site. The 12 chances that H₂ or CH₄ reacts at a collision with a metal were 1.6 decades off, too high in 12, which passes (rev-vdW-DF2 was 1.0 decades off, too high in 10, and passes). The 43 full layers' densities were 27% off, which misses. On metals the outcome was right for 42 of 43 molecules that react on heating, and 18 of 27 that leave whole, which misses. Another 5 of its slowest cases hadn't ended. No rate was checked for a precursor of Mo, Ru or Hf, on a native oxide, or for any precursor on a layer. The TiSi₂(001) slab isn't in its lowest form. The values here count from the slab as it was prepared, unless they say otherwise. We didn't test whether a state has taken a lower form. The SiO₂ slab isn't in its lowest form. The values here count from the slab as it was prepared, unless they say otherwise.", "definitions": "Energies are electronic ones, in eV, with no zero-point term. A binding energy, a top and a reaction energy count from the surface and the molecule apart, and are negative where they lie lower. A reaction's top is its highest saddle, or what stands in for one, and its products may lie higher still. Its barrier is that top above the whole molecule's bound state, as it's given. No barrier was searched between that state and the gas or a path's start, so the desorption barrier is taken as the binding's size. A reaction's values are those of the site where its path was followed, and its product may lie lower at another. A table of the fastest reaction's rates takes each method's own fastest at each temperature. A star marks what is bound to the surface, and ·H a molecule or ligand that has taken up a hydrogen.", "rates": {"about": "Rates are by transition-state theory, from each named method's energies on r²SCAN+rVV10's structures, with a value for each temperature. The spread is the range of the methods' logarithms. rev-vdW-DF2 and optB88-vdW are close kin, so their agreement shows little. Gases are ideal, with their translation, rigid rotation, symmetry number and spin. Calculated vibrations are r²SCAN+rVV10's harmonic ones, of the whole molecule and of the surface's light atoms that it engages. A small imaginary one counts as real, and any under 50 cm⁻¹ is raised to that. Estimated vibrations come from a rule of ours, which turns a gas's rigid motions into soft vibrations and is fitted to calculated ones, so their prefactors are only typical ones. On 919 calculated states, most of them outside that fit, it misses the free energy's thermal part by 12% on average (about 13-fold in a rate at 280 °C), and by far more with bulky ligands, so it's shifted to match a like calculated state where there is one. Where H₂ meets a precursor's fragment, the estimate for a top or an added product is instead the median of the like calculated ones, which misses those by 7% on average. Every site is taken to cover 0.2 nm², to match the calculated one, to ignore its neighbours and to trap each molecule that strikes it while it's empty. Desorption follows from that by detailed balance. “At once” marks a constant over kT/h, about 10¹³ s⁻¹, where this theory fails and no spread is given. A reaction's rate is how fast an unreacted site is converted for good, if that were its only reaction. A product can fall back until its by-product leaves, or until a further step uses it up, which is assumed to take a second. Only the time that a site spends unreacted is counted, so a rate can exceed that step's. An H atom that splits off an arriving molecule on a metal is assumed not to return. The rate includes the wait for a molecule, so it can't exceed the collisions, and methods that all reach that limit may still differ on the barrier. Tunnelling, other conformers and a weakly bound molecule's free gliding are left out, so the spread isn't the whole error. These are single steps on an ideal face, and not rates of growth.", "celsius": [150, 250, 350], "pressures_Pa": {"precursor": 10, "co-reactant": 100}}, "surfaces": {"TiSi₂(001)": {"is": "bare C54-TiSi₂(001)", "note": "This four-layer slab takes a slight (2×1) distortion, which is calculated and not a measured one.", "work_function_eV": {"r²SCAN+rVV10": 3.84}}, "SiO₂": {"is": "amorphous SiO₂ with 4.1 OH per nm²", "note": "This is one patch of 1.5 nm² of one glass, whose sites differ from each other and from other patches'. It has strained small rings, and hollows about 5 Å deep.", "slab's_band_edges_from_the_vacuum_eV": {"r²SCAN+rVV10": {"highest_filled": -8.15, "lowest_empty": -1.93}, "HSE06-D3(BJ)": {"highest_filled": -9.09, "lowest_empty": -1.75}}}}, "precursor_on_the_clean_surfaces": {"TiSi₂(001)": {"cell": "1.57 nm², 96 atoms before the gas, 3×3 k-points and 510 eV", "doubts": ["Some of these results are doubtful; see the notes after them."], "whole_molecule": {"held_by": "2 bonds between its Mo and the face's Si, 1 bond between its H and the face's Ti and 1 bond between its C and the face's Ti", "shortest_distances_Å": {"its Mo to the face's Si": 2.49, "its H to the face's Ti": 1.98, "its C to the face's Ti": 2.58}, "its_most_stretched_bond": "Mo–C, by 81%", "bader_charge_of_the_bound_molecule_e": -0.94, "binding_energy_eV": {"r²SCAN+rVV10": -2.21, "rev-vdW-DF2": -2.05, "optB88-vdW": -2.08, "spread": "0.16 eV (7%)"}, "vibrations": "calculated", "desorption": {"log10_prefactor_per_second_at_250_C": 18.1, "log10_rate_constant_per_second": {"r²SCAN+rVV10": [-8.1, -3.1, 0.3], "rev-vdW-DF2": [-6.2, -1.6, 1.6], "optB88-vdW": [-6.6, -1.8, 1.4], "spread": [1.9, 1.5, 1.3]}}}, "fastest_reaction_by_r²SCAN+rVV10_at_250_C": {"equation": "MoCp₂H₂ → MoH(C₅H₅)₂* + H*", "doubts": ["Some of these results are doubtful; see the notes after them."], "sort": "scission of its Mo–H bond", "lengths_at_its_top_Å": {"Mo–H, parting": 2.22}, "bader_charge_of_the_gas's_atoms_at_its_end_e": -1.35, "barrier_eV": {"r²SCAN+rVV10": 0.34, "rev-vdW-DF2": 0.31, "optB88-vdW": 0.31, "spread": "0.03 eV (9%)"}, "reaction_energy_eV": {"r²SCAN+rVV10": -2.26, "rev-vdW-DF2": -2.14, "optB88-vdW": -2.18, "spread": "0.12 eV (5%)"}, "vibrations": "calculated", "log10_prefactor_per_second_at_250_C": 13.6, "notes_on_the_results": {"doubts": ["By r²SCAN+rVV10 at 250 °C its H could return within a second, so its rate holds only if that H is carried off."]}}, "log10_rate_of_the_fastest_reaction_per_site_per_second": {"r²SCAN+rVV10": [4.2, 4.2, 4.1], "rev-vdW-DF2": [4.2, 4.2, 4.1], "optB88-vdW": [4.2, 4.2, 4.1], "spread": [0.0, 0.0, 0.0]}, "other_reactions": [{"equation": "MoCp₂H₂ → C₁₀H₁₁Mo* + H*, by C–H scission, with further changes of bonds", "r²SCAN+rVV10": {"reaction_energy_eV": -2.6}, "notes_on_the_results": {"doubts": ["Bonds other than its own changed too, and the energies include that."]}}, {"equation": "MoCp₂H₂ → MoH₂(C₅H₅)* + C₅H₅*", "r²SCAN+rVV10": {"reaction_energy_eV": -3.71}}], "notes_on_the_results": {"doubts": ["The bound molecule has a bond far longer than in the gas (Mo–C, by 81%), so it's only loosely called whole. Its binding, and the barriers that count from it, are those of a molecule that has already opened or partly come apart."]}}, "SiO₂": {"cell": "1.45 nm², 101 atoms before the gas, 1×1 k-points and 540 eV", "whole_molecule": {"held_by": "3 dihydrogen bonds between its H and the face's H", "shortest_distances_Å": {"its H to the face's H": 1.71}, "bader_charge_of_the_bound_molecule_e": 0.11, "binding_energy_eV": {"r²SCAN+rVV10": -1.25, "rev-vdW-DF2": -1.16, "optB88-vdW": -1.42, "HSE06-D3(BJ)": -1.36, "ωB97M-V": -1.31, "spread": "0.26 eV (21%)"}, "vibrations": "calculated", "desorption": {"log10_prefactor_per_second_at_250_C": 17.3, "log10_rate_constant_per_second": {"r²SCAN+rVV10": [3.9, 6.5, 8.2], "rev-vdW-DF2": [5.0, 7.4, 9.0], "optB88-vdW": [1.9, 4.9, 6.9], "HSE06-D3(BJ)": [2.5, 5.4, 7.3], "ωB97M-V": [3.2, 5.9, 7.7], "spread": [3.1, 2.5, 2.1]}}}, "fastest_reaction_by_r²SCAN+rVV10_at_250_C": {"equation": "O–H* + MoCp₂H₂ → O–MoH(C₅H₅)₂* + H₂", "doubts": ["Some of these results are doubtful; see the notes after them."], "sort": "exchange of its H with the face's O–H", "lengths_at_its_top_Å": {"O–H, parting": 2.14, "Mo–H, parting": 2.48, "H–H, forming": 0.76, "Mo–O, forming": 2.92}, "barrier_eV": {"r²SCAN+rVV10": 1.46, "rev-vdW-DF2": 1.37, "optB88-vdW": 1.24, "HSE06-D3(BJ)": 1.62, "ωB97M-V": 1.51, "spread": "0.38 eV (26%)"}, "reaction_energy_with_the_by_product_in_the_gas_eV": {"r²SCAN+rVV10": -0.87, "rev-vdW-DF2": -0.86, "optB88-vdW": -1.23, "HSE06-D3(BJ)": -0.81, "ωB97M-V": -0.92, "spread": "0.42 eV (48%)"}, "desorption_barrier_of_the_by_product_eV": {"r²SCAN+rVV10": 0.06, "rev-vdW-DF2": 0.06, "optB88-vdW": 0.08, "HSE06-D3(BJ)": 0.08, "ωB97M-V": 0.08, "spread": "0.02 eV"}, "vibrations": "calculated", "log10_prefactor_per_second_at_250_C": 13.0, "notes_on_the_results": {"doubts": ["Bonds changed as its surface was relaxed, so that may differ from its description."]}}, "log10_rate_of_the_fastest_reaction_per_site_per_second": {"r²SCAN+rVV10": [-3.8, -2.7, -2.3], "rev-vdW-DF2": [-3.3, -2.7, -2.3], "optB88-vdW": [-1.0, 0.9, 0.8], "HSE06-D3(BJ)": [-5.5, -3.2, -2.7], "ωB97M-V": [-4.3, -2.7, -2.3], "spread": [4.5, 4.1, 3.5]}, "other_reactions": [{"equation": "O–H* + MoCp₂H₂ → O–MoH₂(C₅H₅)* + CpH", "r²SCAN+rVV10": {"reaction_energy_with_the_by_product_in_the_gas_eV": 1.22}}]}}, "co_reactant_on_the_clean_surface": {"TiSi₂(001)": {"cell": "1.57 nm², 96 atoms before the gas, 3×3 k-points and 510 eV", "whole_molecule": {"held_by": "no bond or hydrogen bond, going by distances", "shortest_distances_Å": {"its H to the face's Ti": 2.03}, "its_most_stretched_bond": "H–H, by 6%", "bader_charge_of_the_bound_molecule_e": -0.09, "binding_energy_eV": {"r²SCAN+rVV10": -0.43, "rev-vdW-DF2": -0.39, "optB88-vdW": -0.37, "spread": "0.06 eV (14%)"}, "vibrations": "calculated", "desorption": {"log10_prefactor_per_second_at_250_C": 14.7, "log10_rate_constant_per_second": {"r²SCAN+rVV10": [10.8, 11.5, 12.0], "rev-vdW-DF2": [11.2, 11.9, 12.3], "optB88-vdW": [11.5, 12.1, 12.5], "spread": [0.7, 0.6, 0.5]}}}, "fastest_reaction_by_r²SCAN+rVV10_at_250_C": {"equation": "H₂ → H* + H*", "doubts": ["Some of these results are doubtful; see the notes after them."], "sort": "scission of its H–H bond", "lengths_at_its_top_Å": {"H–H, parting": 1.29}, "bader_charge_of_the_gas's_atoms_at_its_end_e": -1.39, "barrier_eV": {"r²SCAN+rVV10": 0.38, "rev-vdW-DF2": 0.41, "optB88-vdW": 0.44, "spread": "0.06 eV (16%)"}, "top_eV": {"r²SCAN+rVV10": -0.05, "rev-vdW-DF2": 0.02, "optB88-vdW": 0.07, "spread": "0.12 eV"}, "reaction_energy_eV": {"r²SCAN+rVV10": -0.54, "rev-vdW-DF2": -0.45, "optB88-vdW": -0.41, "spread": "0.13 eV (24%)"}, "vibrations": "calculated", "log10_prefactor_per_second_at_250_C": 12.5, "notes_on_the_results": {"doubts": ["By r²SCAN+rVV10 at 250 °C its H could return within a second, so its rate holds only if that H is carried off."]}}, "log10_rate_of_the_fastest_reaction_per_site_per_second": {"r²SCAN+rVV10": [4.7, 4.5, 4.4], "rev-vdW-DF2": [3.8, 3.8, 3.8], "optB88-vdW": [3.2, 3.3, 3.4], "spread": [1.5, 1.2, 1.0]}}}, "co_reactant_on_what_the_precursor_leaves_at_250_C": {"SiO₂": {"the_fragment": "It's the product of O–H* + MoCp₂H₂ → O–MoH(C₅H₅)₂* + H₂. The fragment is taken as given. By r²SCAN+rVV10 at 250 °C and 10 Pa it forms at 10^-2.7 s⁻¹ for each site. That first reaction has doubts of its own. An atom that is called the face's may be the fragment's.", "cell": "1.45 nm², 122 atoms before the gas, 1×1 k-points and 540 eV", "whole_molecule": {"held_by": "no bond or hydrogen bond, going by distances", "shortest_distances_Å": {"its H to the face's H": 2.27}, "bader_charge_of_the_bound_molecule_e": 0.0, "binding_energy_eV": {"r²SCAN+rVV10": -0.14, "rev-vdW-DF2": -0.14, "optB88-vdW": -0.16, "HSE06-D3(BJ)": -0.17, "ωB97M-V": -0.14, "spread": "0.03 eV (21%)"}, "vibrations": "calculated", "desorption": {"log10_prefactor_per_second_at_250_C": 13.1, "log10_rate_constant_per_second": {"r²SCAN+rVV10": [12.6, 12.7, 12.7], "rev-vdW-DF2": [12.5, 12.6, 12.7], "optB88-vdW": [12.3, 12.5, 12.6], "HSE06-D3(BJ)": [12.2, 12.4, 12.5], "ωB97M-V": [12.5, 12.6, 12.7], "spread": [0.4, 0.3, 0.2]}}}, "fastest_reaction_by_r²SCAN+rVV10_at_250_C": {"equation": "MoH(C₅H₅)₂* + H₂ → MoH₂(C₅H₅)₂* + H*, with that H on an atom that held the fragment, and then MoC₁₀H₁₂ leaves to the gas", "doubts": ["Its top is the highest structure on the lowest way through all that DFT's search calculated, and may be no true saddle.", "Some of these results are doubtful; see the notes after them."], "sort": "scission of its H–H bond across the fragment's bond to the face", "lengths_at_its_top_Å": {"H–H, parting": 0.76, "H–O, forming": 2.15, "Mo–H, forming": 2.48}, "barrier_eV": {"r²SCAN+rVV10": 1.22, "rev-vdW-DF2": 1.21, "optB88-vdW": 1.22, "HSE06-D3(BJ)": 1.23, "ωB97M-V": 1.26, "spread": "0.05 eV (4%)"}, "top_eV": {"r²SCAN+rVV10": 1.08, "rev-vdW-DF2": 1.07, "optB88-vdW": 1.06, "HSE06-D3(BJ)": 1.07, "ωB97M-V": 1.12, "spread": "0.06 eV (6%)"}, "reaction_energy_with_the_by_product_in_the_gas_eV": {"r²SCAN+rVV10": 0.87, "rev-vdW-DF2": 0.86, "optB88-vdW": 1.23, "HSE06-D3(BJ)": 0.81, "ωB97M-V": 0.92, "spread": "0.42 eV (48%)"}, "desorption_barrier_of_the_by_product_eV": {"r²SCAN+rVV10": 1.19, "rev-vdW-DF2": 1.1, "optB88-vdW": 1.38, "HSE06-D3(BJ)": 1.29, "ωB97M-V": 1.21, "spread": "0.28 eV (24%)"}, "vibrations": "calculated", "log10_prefactor_per_second_at_250_C": 11.6, "notes_on_the_results": {"doubts": ["An approximate top stands in for its transition state, so its rate is rough.", "Its by-product was taken away and the rest relaxed. A short scan of any bond that held it met nothing harder than the reaction itself, but no saddle was searched for, so the rate is an upper limit."]}}, "log10_rate_of_the_fastest_reaction_per_site_per_second": {"r²SCAN+rVV10": [-9.2, -6.6, -4.8], "rev-vdW-DF2": [-9.0, -6.5, -4.7], "optB88-vdW": [-8.9, -6.4, -4.6], "HSE06-D3(BJ)": [-9.0, -6.4, -4.7], "ωB97M-V": [-9.7, -7.0, -5.1], "spread": [0.8, 0.6, 0.5]}, "other_reactions": [{"equation": "MoH(C₅H₅)₂* + H₂ → MoH₂(C₅H₅)* + CpH", "doubts": ["Some of these results are doubtful; see the notes after them."], "r²SCAN+rVV10": {"top_eV": 1.73, "reaction_energy_with_the_by_product_in_the_gas_eV": 2.04}, "notes_on_the_results": {"doubts": ["Its top is a constrained structure, and no saddle."]}}]}}, "comparison": {"about": "These are calculated steps on ideal slabs, and no forecast of whether or where a film grows, even where the methods agree. A rule that we built on such steps called 22 of 50 published cases of selective deposition rightly (44%), where always saying “no selectivity” gets 25. What follows comes from the same states as the rates above. The precursor's uptake is how often an empty site gains it for at least a second. Where the bound molecule stays that long, every collision is assumed to count, less any that a calculated saddle before that state turns back. Otherwise it's the collisions times the chance of its likeliest reaction that leaves its central atom there. It has a range where a product can fall back or carry that atom off, or where the whole molecule, if it ignored its neighbours, would fill most sites but leaves within a second, as the further step that uses that state up takes a second or no time. Where r²SCAN+rVV10 has a by-product leave within that second, its calculated exit is the further step, and gives no range.", "log10_of_the_precursor's_uptake_on_TiSi₂(001)_over_that_on_SiO₂": {"r²SCAN+rVV10": ["0.0 to 7.5", 6.9, 6.5], "rev-vdW-DF2": ["4.5 to 7.5", 6.9, 6.5], "optB88-vdW": ["0.0 to 2.9", 3.2, 3.4], "spread": [4.6, 3.7, 3.1]}, "at_250_C": "By r²SCAN+rVV10, on TiSi₂(001) the precursor binds by 2.2 eV and stays, and is assumed to be taken up at every collision, which is an upper limit, as any barrier on its way in is left out. On TiSi₂(001) its bound state already has a bond far longer than in the gas, and so is partly reacted. On SiO₂ the precursor is taken up by reacting (O–H* + MoCp₂H₂ → O–MoH(C₅H₅)₂* + H₂), at about 10^-3 s⁻¹. Its calculated uptake is at least tenfold faster on TiSi₂(001) by all 3 methods. It's over 1 s⁻¹ on both by optB88-vdW."}, "run_times": {"about": "Measured hours of all the calculations that this pair draws on, most of which other records share. A card is a GPU.", "programs": ["dft", "dft", "PET-MAD-S 1.6.0", "simple-dftd3 1.7"], "r²SCAN+rVV10": {"core_hours": 1581.93}, "rev-vdW-DF2": {"core_hours": 53.72}, "optB88-vdW": {"core_hours": 59.66}, "HSE06-D3(BJ)": {"core_hours": 12.56, "card_hours": 0.06}, "ωB97M-V": {"core_hours": 52.5, "card_hours": 0.17}, "searches, and other runs": {"core_hours": 296.9, "card_hours": 0.19}}}